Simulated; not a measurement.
{"formula": "SrCl2", "space_group": "Fm-3m", "property": "Seebeck coefficient against doping and temperature", "of": {"carriers": "holes"}, "method": {"name": "Boltzmann equation at a constant relaxation time, on r²SCAN's bands with spin–orbit coupling and without rVV10", "program": "The DFT code and BoltzTraP2 26.3.1", "known_error": "In our only tests with gaps over 1 eV in r²SCAN, on three oxides and TiCoSb, whose gaps reach 2.2 eV, it fell short of all 14 measured coefficients, typically by a third."}, "notes": ["BoltzTraP2 interpolated the bands from 153 k-points that symmetry leaves distinct, and misses further points near the edges by about 1 meV.", "Each mass is that of one parabolic band with as many holes and the same conductivity or Seebeck coefficient.", "While one sign of carrier conducts, the coefficient depends on how the relaxation time changes with energy, and not on its length. The second set of values has scattering in proportion to the density of states, which in doped crystals missed measurements by more, nearly always falling short, and sometimes had the wrong sign.", "Doping only moves the Fermi level in the static crystal's bands, which is crude at 10²¹ per cm³. Phonon drag and polarons are left out, and whether the crystal can be so doped or so heated isn't calculated.", "The remaining notes are on the crystal's structure and ground state.", "A real form can lie above another if it is made at high pressure or temperature. DFT can also misrank two forms, as r²SCAN puts rutile above anatase, and hcp Co above bcc.", "The gap of a halide in r²SCAN+rVV10 is typically 25 to 35% too narrow, by our tests."], "caution": "Some of these results are doubtful; see the notes after them.", "structure": {"cell": {"a": 6.951}, "sites": [["Sr", "4a", 0, 0, 0], ["Cl", "8c", 0.25, 0.25, 0.25]], "relaxed_in": "r²SCAN+rVV10", "starting_structure": "a measured one from the Crystallography Open Database"}, "values": {"net_doping_per_cm3": [1e+18, 1e+19, 1e+20, 1e+21], "seebeck_coefficient_microvolt_per_K": {"300 K": [671, 473, 279, 110], "600 K": [761, 563, 366, 179], "900 K": [823, 625, 427, 237]}, "seebeck_coefficient_with_scattering_by_density_of_states_microvolt_per_K": {"300 K": [615, 417, 226, 74], "600 K": [706, 508, 311, 128], "900 K": [759, 561, 363, 173]}, "conductivity_over_relaxation_time_1e18_per_ohm_m_s": {"300 K": [0.025, 0.25, 2.5, 24], "600 K": [0.022, 0.22, 2.2, 21], "900 K": [0.019, 0.19, 1.9, 18]}, "fermi_level_below_the_valence_band_top_eV": {"300 K": [-0.14, -0.08, -0.01, 0.08], "600 K": [-0.33, -0.21, -0.09, 0.05], "900 K": [-0.55, -0.38, -0.19, 0.0]}, "conductivity_mass_in_electron_masses": {"300 K": [1.1, 1.1, 1.1, 1.2], "600 K": [1.3, 1.3, 1.3, 1.3], "900 K": [1.5, 1.5, 1.5, 1.6]}, "seebeck_mass_in_electron_masses": {"300 K": [4.0, 4.0, 4.0, 4.0], "600 K": [4.0, 4.0, 4.0, 4.0], "900 K": [4.3, 4.3, 4.3, 4.4]}, "highest_power_factor_over_relaxation_time_1e10_W_per_m_K2_s": {"300 K": 29, "600 K": 67, "900 K": 100}, "doping_at_that_power_factor_per_cm3": {"300 K": 6e+20, "600 K": 1e+21, "900 K": 1e+21}, "seebeck_coefficient_at_that_power_factor_microvolt_per_K": {"300 K": 139, "600 K": 179, "900 K": 237}, "gap_of_these_bands_eV": 5.98}, "ground_state": {"method": "r²SCAN+rVV10", "program": "dft", "energy_above_hull_meV_per_atom": 9, "magnetic_order": "none"}, "notes_on_the_results": {"notes": ["The bands have a gap of 5.98 eV, against a gap of 5.98 eV without spin–orbit coupling. Without spin–orbit coupling the ground state has a narrower gap, of 5.87 eV, but these bands' own was kept.", "Within 0.3 eV of their top, the valence bands have maxima at X (3 valleys) and at a point near k = (0.43, 0, 0) (6 valleys, 0.29 eV lower). Here k is in the reciprocal axes of the conventional cell. Valleys with a barrier of under 15 meV between them count as one.", "The highest power factor is sought among the dopings of 10¹⁷ to 10²¹ per cm³ that give the coefficient the carriers' own sign, and leave the Fermi level within 0.5 eV of the gap. At 600 and 900 K it is still rising at one of those limits.", "The remaining notes are on the crystal's structure and ground state.", "The crystal lies 9 meV per atom above another structure of this formula, one built by analogy with a form of EuCl₂, in space group Pnma."]}, "run_times": {"this_property": ["r²SCAN single point, 2 runs (3 atoms): 5 s (5×5×5 k-mesh) and 5 s (432 k-points) on 4 vCPUs (AMD EPYC).", "r²SCAN single point with band energies, 3 runs (3 atoms, 5×5×5 k-mesh): from 3 s (bands at 6 k-points) to 5 s (bands at 47 k-points) on 4 vCPUs (AMD EPYC), summing to 12 s.", "r²SCAN+SOC single point with band energies, 3 runs (3 atoms, 5×5×5 k-mesh): from 6 s (bands at 22 k-points) to 11 s (bands at 68 k-points) on 4 vCPUs (AMD EPYC), summing to 28 s.", "BoltzTraP2, band interpolation and Boltzmann transport (3 atoms, 6 bands, 153 irreducible k-points): 8 s on 4 vCPUs (AMD EPYC).", "BoltzTraP2, band interpolation and search for valleys (3 atoms, 6 bands, 153 irreducible k-points): 4 s on 4 vCPUs (AMD EPYC).", "Together these used 4.1 vCPU-minutes."]}}